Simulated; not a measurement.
{"formula": "Ag3Ga(PO4)2", "space_group": "C2/m", "property": "lattice thermal conductivity", "of": {"temperature_K": 300}, "method": {"name": "harmonic phonons by finite displacements in r²SCAN", "program": "Our DFT code for the forces and phonopy 4.13 for the interpolation, with our own scripts for the force constants and sums", "known_error": "In our tests of r²SCAN, 11 of 136 crystals with a measured structure had an imaginary mode, and in 7 crystals whose lowest mode was at 20i to 73i cm⁻¹, VASP's lay within 9 cm⁻¹ of it."}, "notes": ["Wavevectors q are in the reciprocal axes of the conventional cell.", "The remaining notes are on the crystal's structure and ground state.", "r²SCAN puts Cu's and Ag's filled d levels too high, so such a compound's gap is typically 0.8 to 1.5 eV too narrow, and can close."], "caution": "Some of these results are doubtful; see the notes after them.", "structure": {"cell": {"a": 8.454, "b": 5.277, "c": 7.443, "beta": 95.47}, "sites": [["Ag", "2a", 0, 0, 0], ["Ag", "4i", 0.3493, 0, 0.8403], ["Ga", "2c", 0, 0, 0.5], ["P", "4i", 0.3351, 0, 0.3042], ["O", "4i", 0.2215, 0, 0.4496], ["O", "4i", 0.2455, 0, 0.1132], ["O", "8j", 0.055, 0.2632, 0.6851]], "relaxed_in": "r²SCAN", "starting_structure": "a calculated one, made by putting other elements into a structure from the Materials Project or the Crystallography Open Database and relaxing it with the learned potential PET-OMat"}, "values": {"conductivity_W_per_m_K": null}, "ground_state": {"method": "r²SCAN", "program": "our DFT code", "energy_above_hull_meV_per_atom": 14, "magnetic_order": "none"}, "notes_on_the_results": {"notes": ["No conductivity was calculated, since the Boltzmann equation needs every phonon to be real.", "There are imaginary modes at 6 of the 6 wavevectors that were calculated. The lowest calculated mode is 90i cm⁻¹ at q = (0, 0, 1/2). It has 97% of its kinetic energy on O. O moves furthest. So the crystal would distort at 0 K, unless zero-point motion prevents it. Heat can make such a structure stable, which harmonic phonons can't show."]}, "run_times": {"this_property": ["Our DFT code, r²SCAN single point (14 atoms, 192 k-points): 23 s on 4 vCPUs (AMD EPYC).", "Our DFT code, r²SCAN single point, 117 runs: from 7 s (14 atoms, 192 k-points) to 36 s (28 atoms, 96 k-points) on 16 vCPUs, summing to 42 min.", "Our DFT code, r²SCAN DFPT permittivity and Born charges with their ground state (14 atoms, 96 k-points, further k-points of its own for the field's response): 24 s on 16 vCPUs (AMD EPYC).", "phonopy, phonon spectrum and thermal properties from given force constants (14 atoms): 5 s on 4 vCPUs (AMD EPYC).", "phonopy, phonon density of states from given force constants (14 atoms): 3 s on 4 vCPUs (AMD EPYC).", "Together these used 11 vCPU-hours."]}}